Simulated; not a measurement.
{"formula": "BiSc4Te2Se", "space_group": "P2/m", "property": "orbital make-up of the electronic states", "method": {"name": "r²SCAN, with Löwdin's projections of the states", "program": "our DFT code", "known_error": "In our tests on 61 crystals, our DFT code and VASP agreed within 0.05 eV on a centre and 1 point on a share nine times in ten, but another choice of orbitals often changes a share by 10 to 60% of itself, and typically moves a centre by 0.1 eV, or by 0.3 for an early metal's d and 0.7 for a metal's p."}, "notes": ["Our DFT code projects the states on free atoms' orbitals, made orthogonal by Löwdin's method, and our own script averages over energy, so counts and shares are approximate.", "A shell's centre is the mean energy of the middle 80% of its filled states, over all its element's atoms, and its marks are the means around their 10% and 90% points. Its count includes its share of the bonds, so a formally empty shell has one too.", "Energies are from the Fermi level, and states are counted down to −17 eV. A shell may have gaps between its marks, so its centre is a mean and needn't be a level. Weight in a distant band can pull a mark far out, and the centre too.", "Densities of states are of both spins, and are converged to about 5%, except beside narrow peaks and in dips. Those at the Fermi level are averaged over about 0.1 eV, so beside a steep edge they take in its tail.", "The rest of the states lies in shells that aren't named, such as most elements' outer s, or in no orbital, as between the atoms. Most metals' empty p shells aren't projected on, so their neighbours' counts and shares take in part of that weight.", "The d shell of Sc is wide enough to take in part of the neighbours' states, so its weight in the filled states and at the Fermi level can be too high.", "These states are calculated without spin–orbit coupling, which would split Bi 6p, Se 4p and Te 5p."], "structure": {"cell": {"a": 7.145, "b": 4.092, "c": 7.142, "beta": 109.24}, "sites": [["Bi", "1a", 0, 0, 0], ["Sc", "2m", 0.2219, 0, 0.7219], ["Sc", "2n", 0.2335, 0.5, 0.2654], ["Te", "1e", 0.5, 0.5, 0], ["Te", "1g", 0.5, 0, 0.5], ["Se", "1f", 0, 0.5, 0.5]], "relaxed_in": "r²SCAN", "starting_structure": "a calculated one from the Alexandria database"}, "values": {"filled_shells": {"Bi 6s": {"electrons_per_atom": 1.6, "centre_eV": -11.66, "lower_mark_eV": -12.0, "upper_mark_eV": -10.8}, "Bi 6p": {"electrons_per_atom": 4.0, "centre_eV": -3.05, "lower_mark_eV": -5.2, "upper_mark_eV": -1.9}, "Sc 3d": {"electrons_per_atom": 1.9, "centre_eV": -2.71, "lower_mark_eV": -7.5, "upper_mark_eV": -0.2}, "Te 5s": {"electrons_per_atom": 1.7, "centre_eV": -12.59, "lower_mark_eV": -13.2, "upper_mark_eV": -11.5}, "Te 5p": {"electrons_per_atom": 4.7, "centre_eV": -4.22, "lower_mark_eV": -5.8, "upper_mark_eV": -2.6}, "Se 4p": {"electrons_per_atom": 4.7, "centre_eV": -5.32, "lower_mark_eV": -6.3, "upper_mark_eV": -4.0}}, "states_at_the_fermi_level_per_eV_per_atom": 0.57, "mean_states_per_eV_per_atom_in_ranges_from_the_fermi_level": {"−1.5 to 0 eV": 0.26, "−0.3 to 0 eV": 0.49, "0 to 0.3 eV": 0.64, "0 to 1.5 eV": 1.52}, "shares_at_the_fermi_level_percent": {"Sc 3d": 88, "Te 5p": 3, "Bi 6p": 2, "Se 4p": 1, "the rest": 6}, "states_at_the_fermi_level_per_eV_per_atom_of_its_element": {"Bi 6s": 0.005, "Bi 6p": 0.071, "Sc 3d": 1.01, "Te 5s": 0.004, "Te 5p": 0.07, "Se 4p": 0.028}}, "ground_state": {"method": "r²SCAN", "program": "our DFT code", "energy_above_hull_meV_per_atom": 74, "magnetic_order": "none"}, "notes_on_the_results": {"notes": ["Within 1.5 eV of the Fermi level the density of states, per eV and atom and averaged over about 0.1 eV, is highest (2.95) at +1.40 eV. Within 1.5 eV of the Fermi level it is lowest (0.061) at −1.25 eV."]}, "run_times": {"this_property": ["Our DFT code, r²SCAN single point with density of states (8 atoms, 324 k-points, 1,600-point k-mesh for the density of states): 34 s on 16 vCPUs (AMD EPYC)."]}}